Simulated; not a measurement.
{"formula": "Ti5Ge3", "space_group": "P6_3/mcm", "property": "core-level shift in X-ray photoemission", "of": {"line": "Ti 2p", "reference": "titanium, in space group 194"}, "method": {"name": "r²SCAN without spin–orbit coupling, with a core electron lifted to the Fermi level on one atom in a supercell of 96 atoms, and the valence electrons relaxed (ΔSCF). Our own script subtracts the reference crystal's result", "program": "VASP 6.6.1", "known_error": "In our tests on 43 lines of metals it missed the measured shifts by 0.3 eV on average, and Pd's and Pt's in intermetallics were about 0.6 too high."}, "notes": ["The sites of Ti are numbered as the structure lists them, and a value without a site is the mean over its atoms.", "A positive shift is a higher binding energy than the reference's. The initial-state part is from the level's depth in the ground state, and the screening part is positive where the hole is screened less well than in the reference. Satellites, vibrations and surfaces are left out.", "The level's depth is from the crystal's own cell, and the screening part from two runs of the supercell with the same settings, with the hole and without. There the hole's atom is a species of its own, and the others may have softer PAW files.", "The reference was calculated at its measured structure."], "values": {"binding_energy_from_the_fermi_level_eV": 453.82, "binding_energy_shift_eV": 0.02, "initial_state_part_eV": 0.04, "screening_part_eV": -0.02, "binding_energy_from_the_fermi_level_by_site_eV": {"Ti1": 453.41, "Ti2": 454.1}, "binding_energy_shift_by_site_eV": {"Ti1": -0.39, "Ti2": 0.3}, "initial_state_part_by_site_eV": {"Ti1": -0.44, "Ti2": 0.36}, "screening_part_by_site_eV": {"Ti1": 0.05, "Ti2": -0.06}, "counted_from": "the Fermi level", "reference_counted_from": "the Fermi level"}, "structure": {"cell": {"a": 7.55, "c": 5.194}, "sites": [["Ti", "4d", "1/3", "2/3", 0], ["Ti", "6g", 0.251, 0, 0.25], ["Ge", "6g", 0.6109, 0, 0.25]], "relaxed_in": "r²SCAN", "starting_structure": "a measured one from the Crystallography Open Database"}, "ground_state": {"method": "r²SCAN", "program": "our DFT code", "energy_above_hull_meV_per_atom": 0, "magnetic_order": "none"}, "run_times": {"this_property": ["VASP, r²SCAN ground state with its core levels, 2 runs: 37 s (2 atoms, 6,776 k-points) and 4.5 min (16 atoms, 490 k-points) on 16 vCPUs.", "VASP, r²SCAN ΔSCF core-level binding energy from a ground state and a core-hole run, 3 runs: from 8.3 min (36 atoms, 4×4×4 k-mesh) to 45 min (96 atoms, 3×3×3 k-mesh) on 16 vCPUs (AMD EPYC), summing to 79 min.", "Together these used 22 vCPU-hours.", "Its runs, timed or not, include those on its reference."]}}